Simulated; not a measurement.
{"material": "amorphous Al₄₇Si₃₇Y₁₆ oxynitride with 5% N", "family": "silicate, aluminate and oxynitride glasses", "design": {"Al": 47, "Mg": 0, "Sr": 0, "La": 0, "Y": 16, "Sc": 0, "Ta": 0, "Ti": 0, "nitrogen": 5}, "nominal_atomic_percent": {"Al": 17.78, "Si": 13.99, "Y": 6.05, "O": 59.07, "N": 3.11}, "method": "A learned potential (a NEP fitted to r²SCAN) cooled 16 melts of about 400 atoms from 3617 K at 7 K/ps in LAMMPS. Anions were kept from pairing in the melts, and any percentage of N in the name is of the anions. The densities and neighbours are the potential's, at 300 K, over the 16 that stayed amorphous. The mean coordination counts the anions around a cation, which lie within 2.4 Å of Al, 2.1 Å of Si and 3 Å of Y, or 0.1 Å more for nitrogen. The neighbours are counted in the same way. The rest are means over small cells, which the potential quenched faster. r²SCAN in the DFT code relaxed the atoms without spin, in a cell whose volume the potential had set, and HSE06 was run on the result. A gap lies between a cell's highest filled and lowest empty levels at Γ, so tail and defect states count. The formation energy is from the elements' crystals and O₂ and N₂ molecules, with no correction. The quench is many orders of magnitude faster than any real melt's, and the glass has no hydrogen or pores, so a deposited film may be denser or lighter. This composition may crystallise, unmix or lose nitrogen when it is really melted.", "check_against_measurements": {"summary": "This method's density was compared with 56 measurements on bulk silicate, aluminate and oxynitride glasses, of which 23 were new after the potential's last refit. It was 4% low on average and 11% low at worst, in the only glass with Ta, and a change between two glasses was off by 3.7% (root mean square). Only one glass had Ti, and every one with nitrogen also had Mg, Sr, Sc, Y or La. The number density is the same quantity over the known mean mass, so it has the same errors. No deposited film was compared, and nor was any gap, formation energy or coordination number.", "properties": {"density": {"bar": "met", "least_change_taken_as_resolved": "8%"}, "number density": {"bar": "met", "least_change_taken_as_resolved": "8%"}}}, "density_g_per_cm3": {"mean": 3.076, "standard_error": 0.008}, "atoms_per_nm3": {"mean": 77.218, "standard_error": 0.174}, "mean_coordination": {"mean": 4.547, "standard_error": 0.007}, "formation_energy_ev_per_atom": {"mean": -3.05, "standard_error": 0.01}, "r2scan_gap_ev": {"mean": 4.06, "standard_error": 0.074}, "hse06_gap_ev": {"mean": 5.056, "standard_error": 0.078}, "each_glass_density_g_per_cm3": [3.091, 3.038, 3.126, 3.089, 3.097, 3.071, 3.028, 3.074, 3.103, 3.052, 3.034, 3.079, 3.055, 3.128, 3.09, 3.061], "neighbours": {"Al": {"O": {"number": 4.059, "distance_angstrom": 1.807}, "N": {"number": 0.203, "distance_angstrom": 1.873}}, "Si": {"O": {"number": 3.628, "distance_angstrom": 1.636}, "N": {"number": 0.376, "distance_angstrom": 1.708}}, "Y": {"O": {"number": 6.401, "distance_angstrom": 2.392}, "N": {"number": 0.243, "distance_angstrom": 2.526}}}, "small_cells": {"asked": 6, "relaxed": 6, "with_hse06": 6, "whose_relaxation_ended_early": 0, "with_crystalline_order": 0}, "run_times": ["a learned potential's quench at 7 K/ps in LAMMPS, 4 melts to a run, 4 runs (399 to 402 atoms): 3,874 to 4,392 s each on 4 vCPUs (AMD EPYC).", "a learned potential's quench of 6 small cells in LAMMPS (79 atoms): 276 s on 4 vCPUs (AMD EPYC).", "r²SCAN relaxation, 6 runs (79 to 82 atoms): 23 to 48 s each on 16 vCPUs (AMD EPYC).", "r²SCAN single point, 6 runs (79 to 82 atoms): 6 to 8 s each on 16 vCPUs (AMD EPYC, Intel Xeon).", "HSE06 single point, 6 runs (79 to 82 atoms): 12 to 24 s each on 16 vCPUs (AMD EPYC, Intel Xeon)."]}